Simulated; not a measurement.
{"formula": "KNaSiF6", "space_group": "Pnma", "property": "phonon spectrum", "method": {"name": "harmonic phonons by finite displacements in r²SCAN", "program": "Our DFT code for the forces and phonopy 4.13 for the interpolation, with our own scripts for the force constants and sums", "known_error": "In our tests of r²SCAN, 11 of 136 crystals with a measured structure had an imaginary mode, and in 7 crystals whose lowest mode was at 20i to 73i cm⁻¹, VASP's lay within 9 cm⁻¹ of it."}, "notes": ["The force constants are from frozen waves at 8 distinct wavevectors, on a superlattice that is at least 10 Å across.", "The LO–TO splitting is from Born charges and ε∞ found by perturbation theory in our DFT code with r²SCAN.", "The optical frequencies at Γ are without the shift of the longitudinal modes.", "The zone's boundary is listed only where a wave doubles the cell.", "The dispersion's lines are in the reciprocal axes of the conventional cell, and run from Γ up to the wave that doubles the primitive cell. A point with * is interpolated, which is least sure for the lowest branches, and can make a real mode imaginary. At ζ = 0 the longitudinal modes have their shift for that direction. Only the lowest and the highest modes are listed, and … stands for the rest.", "A negative frequency is an imaginary one.", "Wavevectors q are in the reciprocal axes of the conventional cell.", "The remaining notes are on the crystal's structure and ground state.", "The gap of a halide in r²SCAN is typically 25 to 35% too narrow, by our tests."], "caution": "Some of these results are doubtful; see the notes after them.", "structure": {"cell": {"a": 9.34, "b": 5.397, "c": 9.606}, "sites": [["K", "4c", 0.0216, 0.25, 0.1744], ["Na", "4c", 0.3754, 0.25, 0.9486], ["Si", "4c", 0.2298, 0.25, 0.5781], ["F", "4c", 0.1096, 0.25, 0.4424], ["F", "4c", 0.3479, 0.25, 0.7112], ["F", "8d", 0.1307, 0.0269, 0.654], ["F", "8d", 0.1754, 0.5273, -0.0056]], "relaxed_in": "r²SCAN", "starting_structure": "a measured one from the Crystallography Open Database"}, "values": {"has_imaginary_modes": true, "most_imaginary_frequency_cm-1": -53, "most_imaginary_at": "q = (1/2, 0, 0)", "highest_frequency_cm-1": 826, "optical_frequencies_at_gamma_cm-1": [-53, -48, 18, 35, 51, 52, 53, 56, 58, 59, 68, 71, 75, 77, 78, 81, 93, 95, 97, 112, 117, 120, 121, 122, 127, 131, 134, 138, 140, 141, 144, 146, 152, 152, 152, 155, 162, 162, 167, 168, 181, 184, 184, 188, 200, 257, 258, 258, 262, 265, 266, 267, 267, 268, 270, 272, 273, 386, 389, 390, 393, 398, 398, 399, 399, 409, 410, 412, 412, 468, 472, 476, 476, 477, 477, 478, 478, 481, 482, 483, 487, 491, 492, 492, 494, 495, 496, 499, 511, 657, 659, 660, 661, 707, 708, 718, 735, 741, 742, 746, 747, 750, 756, 798, 820], "highest_longitudinal_frequency_at_gamma_cm-1": 826, "frequencies_at_zone_boundary_cm-1": {"q = (1/2, 0, 0)": [-53, -53, 32, 32, 37, 37, 43, 43, 52, 52, 56, 56, 63, 63, 72, 72, 78, 78, 87, 87, 89, 89, 107, 107, 122, 122, 132, 132, 133, 133, 142, 142, 144, 144, 148, 148, 154, 154, 157, 157, 163, 163, 183, 183, 193, 193, 206, 206, 258, 258, 261, 261, 264, 264, 268, 268, 268, 268, 271, 271, 388, 388, 392, 392, 396, 396, 400, 400, 410, 410, 411, 411, 469, 469, 477, 477, 478, 478, 481, 481, 484, 484, 485, 485, 490, 490, 492, 492, 496, 496, 508, 508, 658, 658, 661, 661, 708, 708, 735, 735, 738, 738, 746, 746, 778, 778, 822, 822], "q = (1/2, 0, 1/2)": [-53, -53, 32, 32, 46, 46, 49, 49, 50, 50, 52, 52, 66, 66, 70, 70, 72, 72, 87, 87, 92, 92, 108, 108, 126, 126, 128, 128, 129, 129, 141, 141, 144, 144, 148, 148, 153, 153, 157, 157, 165, 165, 174, 174, 201, 201, 203, 203, 259, 259, 262, 262, 265, 265, 268, 268, 268, 268, 270, 270, 389, 389, 392, 392, 395, 395, 397, 397, 411, 411, 411, 411, 474, 474, 476, 476, 478, 478, 481, 481, 482, 482, 487, 487, 490, 490, 493, 493, 496, 496, 509, 509, 658, 658, 661, 661, 717, 717, 733, 733, 741, 741, 742, 742, 783, 783, 807, 807], "q = (0, 0, 1/2)": [-50, -50, 27, 27, 43, 43, 44, 44, 48, 48, 58, 58, 66, 66, 66, 66, 72, 72, 86, 86, 96, 96, 112, 112, 120, 120, 124, 124, 133, 133, 138, 138, 144, 144, 148, 148, 153, 153, 157, 157, 163, 163, 176, 176, 190, 190, 214, 214, 258, 258, 262, 262, 263, 263, 268, 268, 269, 269, 271, 271, 388, 388, 393, 393, 396, 396, 399, 399, 409, 409, 412, 412, 473, 473, 477, 477, 477, 477, 480, 480, 482, 482, 485, 485, 492, 492, 493, 493, 494, 494, 507, 507, 659, 659, 660, 660, 715, 715, 737, 737, 739, 739, 745, 745, 785, 785, 807, 807], "q = (0, 1/2, 1/2)": [-25, -25, 18, 18, 62, 62, 69, 69, 70, 70, 77, 77, 77, 77, 89, 89, 91, 91, 102, 102, 102, 102, 106, 106, 122, 122, 127, 127, 131, 131, 137, 137, 138, 138, 145, 145, 153, 153, 166, 166, 172, 172, 185, 185, 189, 189, 190, 190, 258, 258, 262, 262, 267, 267, 268, 268, 272, 272, 274, 274, 389, 389, 393, 393, 396, 396, 399, 399, 402, 402, 403, 403, 469, 469, 472, 472, 480, 480, 481, 481, 482, 482, 487, 487, 493, 493, 494, 494, 513, 513, 522, 522, 657, 657, 658, 658, 714, 714, 722, 722, 738, 738, 745, 745, 779, 779, 808, 808], "q = (0, 1/2, 0)": [-21, -21, 4, 4, 61, 61, 64, 64, 78, 78, 78, 78, 85, 85, 86, 86, 91, 91, 97, 97, 106, 106, 113, 113, 117, 117, 125, 125, 129, 129, 134, 134, 141, 141, 146, 146, 153, 153, 166, 166, 173, 173, 183, 183, 190, 190, 191, 191, 258, 258, 261, 261, 266, 266, 268, 268, 272, 272, 274, 274, 391, 391, 391, 391, 398, 398, 398, 398, 401, 401, 403, 403, 470, 470, 471, 471, 480, 480, 482, 482, 482, 482, 486, 486, 491, 491, 497, 497, 511, 511, 524, 524, 657, 657, 658, 658, 718, 718, 720, 720, 740, 740, 748, 748, 778, 778, 805, 805], "q = (1/2, 1/2, 0)": [-16, -16, -16, -16, 69, 69, 69, 69, 72, 72, 72, 72, 82, 82, 82, 82, 92, 92, 92, 92, 113, 113, 113, 113, 120, 120, 120, 120, 135, 135, 135, 135, 143, 143, 143, 143, 160, 160, 160, 160, 175, 175, 175, 175, 193, 193, 193, 193, 260, 260, 260, 260, 266, 266, 266, 266, 273, 273, 273, 273, 390, 390, 390, 390, 398, 398, 398, 398, 403, 403, 403, 403, 471, 471, 471, 471, 481, 481, 481, 481, 484, 484, 484, 484, 494, 494, 494, 494, 518, 518, 518, 518, 657, 657, 657, 657, 719, 719, 719, 719, 740, 740, 740, 740, 793, 793, 793, 793], "q = (1/2, 1/2, 1/2)": [-15, -15, -15, -15, 62, 62, 62, 62, 73, 73, 73, 73, 82, 82, 82, 82, 93, 93, 93, 93, 111, 111, 111, 111, 128, 128, 128, 128, 132, 132, 132, 132, 141, 141, 141, 141, 160, 160, 160, 160, 178, 178, 178, 178, 190, 190, 190, 190, 260, 260, 260, 260, 266, 266, 266, 266, 273, 273, 273, 273, 390, 390, 390, 390, 399, 399, 399, 399, 403, 403, 403, 403, 471, 471, 471, 471, 482, 482, 482, 482, 483, 483, 483, 483, 494, 494, 494, 494, 518, 518, 518, 518, 657, 657, 657, 657, 717, 717, 717, 717, 737, 737, 737, 737, 797, 797, 797, 797]}, "dispersion_cm-1": {"(ζ, 0, 0)": {"ζ = 0": [-53, -48, 0, 0, 0, 18, 35, 51, 52, 53, 57, 59, 66, 68, 71, 75, 77, "…", 750, 756, 783, 820, 826], "ζ = 1/4*": [-53, -50, 18, 23, 26, 34, 35, 51, 51, 52, 53, 58, 60, 68, 71, "…", 749, 765, 783, 820, 825], "ζ = 3/8*": [-53, -52, 27, 30, 34, 35, 44, 47, 51, 53, 55, 55, 57, 68, 70, "…", 748, 772, 782, 821, 823], "ζ = 1/2": [-53, -53, 32, 32, 37, 37, 43, 43, 52, 52, 56, 56, 63, 63, 72, 72, 78, 78, 87, 87, 89, 89, 107, 107, 122, 122, 132, 132, 133, 133, "…", 735, 735, 738, 738, 746, 746, 778, 778, 822, 822]}, "(0, ζ, 0)": {"ζ = 0": [-53, -48, 0, 0, 0, 18, 50, 51, 52, 53, 57, 58, 59, 69, 71, 75, 77, "…", 750, 756, 798, 820, 824], "ζ = 1/4*": [-43, -41, 25, 37, 37, 40, 59, 61, 65, 66, 70, 71, 76, 76, 77, "…", 762, 764, 784, 792, 820], "ζ = 1/2": [-21, -21, 4, 4, 61, 61, 64, 64, 78, 78, 78, 78, 85, 85, 86, 86, 91, 91, 97, 97, 106, 106, 113, 113, 117, 117, 125, 125, 129, 129, "…", 720, 720, 740, 740, 748, 748, 778, 778, 805, 805]}, "(0, 0, ζ)": {"ζ = 0": [-53, -48, 0, 0, 0, 18, 35, 51, 52, 53, 57, 58, 59, 68, 71, 77, 77, "…", 750, 756, 798, 810, 820], "ζ = 1/4*": [-52, -48, 21, 22, 23, 33, 34, 50, 51, 55, 57, 59, 61, 62, 67, "…", 749, 765, 797, 809, 813], "ζ = 1/2": [-50, -50, 27, 27, 43, 43, 44, 44, 48, 48, 58, 58, 66, 66, 66, 66, 72, 72, 86, 86, 96, 96, 112, 112, 120, 120, 124, 124, 133, 133, "…", 737, 737, 739, 739, 745, 745, 785, 785, 807, 807]}}, "density_of_states": {"bin_width_cm-1": 50, "percent_of_modes": [3, 14, 14, 10, 1, 11, 0, 7, 4, 15, 3, 0, 0, 4, 6, 3, 1], "percent_imaginary": 1.9}, "mean_frequency_cm-1": null, "zero_point_energy_meV_per_atom": null, "vibrational_entropy_J_per_K_mol_atoms": null, "isochoric_heat_capacity_J_per_K_mol_atoms": null}, "ground_state": {"method": "r²SCAN", "program": "our DFT code", "energy_above_hull_meV_per_atom": 6, "magnetic_order": "none"}, "notes_on_the_results": {"notes": ["There are imaginary modes at 8 of the 8 wavevectors that were calculated. The lowest calculated mode is 53i cm⁻¹ at q = (1/2, 0, 0). It has 97% of its kinetic energy on F. F moves furthest. So the crystal would distort at 0 K, unless zero-point motion prevents it. Heat can make such a structure stable, which harmonic phonons can't show.", "The sums over the modes don't count as values, since they need every mode to be real. With every imaginary mode, which is 1.9% of all, taken as a real one of the same size, the sums over the zone give a mean frequency of 322 cm⁻¹, a zero-point energy of 59.9 meV per atom, and at 298 K an entropy of 25.1 and a heat capacity of 19.7 J/(K·mol of atoms). The lowest gap in the spectrum runs from 225 to 257 cm⁻¹."]}, "run_times": {"this_property": ["Our DFT code, r²SCAN single point (36 atoms, 32 k-points): 36 s on 4 vCPUs (AMD EPYC).", "Our DFT code, r²SCAN single point, 138 runs: from 11 s (36 atoms, 32 k-points) to 38 s (72 atoms, 16 k-points) on 16 vCPUs, summing to 53 min.", "Our DFT code, r²SCAN DFPT permittivity and Born charges with their ground state (36 atoms, 24 k-points, further k-points of its own for the field's response): 25 s on 16 vCPUs (AMD EPYC).", "phonopy, phonon spectrum and thermal properties from given force constants (36 atoms): 20 s on 4 vCPUs (Intel Xeon).", "phonopy, phonon density of states from given force constants (36 atoms): 2 s on 4 vCPUs (Intel Xeon).", "phonopy, phonon dispersion from given force constants (36 atoms): 2 s on 4 vCPUs (Intel Xeon).", "Together these used 14 vCPU-hours."]}}